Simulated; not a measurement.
{"formula": "Ba7RhAu3", "space_group": "Cm", "property": "relaxed structure and formation energy", "method": {"name": "r²SCAN", "program": "dft", "known_error": "On alloys and other crystals with few anions or none in our tests, it missed measured formation enthalpies by 0.05 eV per atom and volumes by 1.5% on average. Its competing phases and elements may have used any of our builds. Put on one zero, their energies agreed within 0.13 meV per atom in nine of ten, but about one magnetic run in fifty ended in another state."}, "notes": ["A learned potential took the relaxation's first steps, and DFT finished it. No distortion of lower symmetry was looked for, except any that an order of spins or orbitals brings, so the crystal may be unstable against one.", "The values with spin–orbit coupling rest on a further run, with no atom moved. All the others leave it out.", "The hull is built from a list of measured and predicted phases of these elements, in the same method. Most of those were relaxed by a learned potential and then loosely by DFT, which in a few left the potential's cell as it was.", "In our tests the cohesive energies of 22 transition metals missed by 0.4 eV per atom on average, and a compound carries its elements' errors in proportion.", "The states at the Fermi level are averaged over about 0.1 eV.", "A label such as Ba1 counts that element's sites, in the structure's order.", "The formation energy is relative to bcc Ba, fcc Rh and fcc Au.", "Our list of phases has no other structure of this formula, so none was compared."], "values": {"formation_energy_eV_per_atom": -0.473, "energy_above_hull_meV_per_atom": 57, "cohesive_energy_eV_per_atom": 3.2, "band_gap_eV": 0.0, "states_at_fermi_level_per_eV_per_atom": 0.65, "unenhanced_sommerfeld_coefficient_mJ_per_K2_per_mol_of_atoms": 1.53, "density_g_per_cm3": 6.2, "volume_Å3_per_atom": 40.28, "magnetic_order": "none", "formation_energy_with_spin_orbit_eV_per_atom": -0.469, "band_gap_with_spin_orbit_eV": 0.0, "states_at_fermi_level_with_spin_orbit_per_eV_per_atom": 0.62, "dimensions_of_bonding": 3, "is_polar": true, "nearest_neighbours_Å": {"Ba–Rh": 2.88, "Ba–Au": 3.24}, "neighbours": {"Ba1": "1 Rh at 3.39 Å, 3 Au (2 at 3.43 and 1 at 3.50 Å) and 5 Ba (2 at 3.99, 1 at 4.17 and 2 at 4.32 Å)", "Ba2": "1 Rh at 2.88 Å, 3 Au (1 at 3.41 and 2 at 3.81 Å) and 6 Ba at 4.17 to 4.38 Å", "Ba3": "1 Rh at 2.88 Å, 3 Au (2 at 3.24 and 1 at 3.32 Å) and 2 Ba at 3.86 Å", "Ba4": "3 Au (1 at 3.30, 1 at 3.34 and 1 at 3.51 Å), 1 Rh at 3.36 Å and 7 Ba at 3.84 to 4.38 Å", "Ba5": "1 Rh at 3.25 Å, 3 Au (1 at 3.35, 1 at 3.39 and 1 at 3.70 Å) and 4 Ba at 3.84 to 4.10 Å", "Rh": "7 Ba (2 at 2.88 and 5 at 3.25 to 3.39 Å, the nearest two 175° apart) [pentagonal bipyramid]", "Au1": "7 Ba at 3.32 to 3.70 Å", "Au2": "7 Ba at 3.24 to 3.81 Å"}, "lowest_mixture_of_other_formulas": [{"formula": "Ba6RhAu2", "space_group": "P2_1/c", "share_of_atoms": 0.818, "formation_energy_eV_per_atom": -0.472, "structure_is_from": "OQMD"}, {"formula": "BaAu", "space_group": "Pnma", "share_of_atoms": 0.182, "formation_energy_eV_per_atom": -0.789, "structure_is_from": "the Materials Project"}], "energy_above_that_mixture_meV_per_atom": 57}, "structure": {"cell": {"a": 9.96, "b": 12.193, "c": 7.99, "beta": 114.05}, "sites": [["Ba", "2a", 0, 0, 0], ["Ba", "2a", 0.1799, 0, 0.6108], ["Ba", "2a", 0.5006, 0, 0.1522], ["Ba", "4b", 0.0901, 0.3401, 0.6686], ["Ba", "4b", 0.2631, 0.2537, 0.2332], ["Rh", "2a", 0.3284, 0, 0.3673], ["Au", "2a", 0.8148, 0, 0.5226], ["Au", "4b", 0.4091, 0.2274, 0.9249]], "relaxed_in": "r²SCAN", "before_relaxation": {"source": "a calculated one from the Alexandria database", "space_group": "Cm", "cell": {"a": 10.032, "b": 12.394, "c": 8.013, "beta": 113.55}, "sites": [["Ba", "2a", 0, 0, 0], ["Ba", "2a", 0.1816, 0, 0.6075], ["Ba", "2a", 0.505, 0, 0.1361], ["Ba", "4b", 0.0951, 0.3416, 0.6594], ["Ba", "4b", 0.2662, 0.2514, 0.2271], ["Rh", "2a", 0.3293, 0, 0.3569], ["Au", "2a", 0.8166, 0, 0.5102], ["Au", "4b", 0.4145, 0.2298, 0.9173]]}}, "notes_on_the_results": {"notes": ["No lower state came from starting with parallel or opposed spins."]}, "run_times": {"relaxation_and_ground_state": ["The learned potential PET-MAD, first guess at the structure, which DFT may not use (11 atoms): 10 s on 4 vCPUs (AMD EPYC).", "r²SCAN single point, 2 runs (11 atoms): 44 s (80 k-points, light settings) and 2.3 min (3×3×3 k-mesh, spin-polarised) on 4 vCPUs (Intel Xeon).", "r²SCAN single point, 8 runs (11 atoms, 80 k-points, spin-polarised, light settings): 11 to 60 s each on 16 vCPUs, summing to 4.2 min.", "r²SCAN relaxation, 2 runs (11 atoms): 36 s (245 k-points, 2 steps) and 54 s (100 k-points, 6 steps) on 16 vCPUs (Intel Xeon).", "r²SCAN single point with band energies (11 atoms, 96 k-points, bands at 177 k-points): 77 s on 16 vCPUs (Intel Xeon).", "r²SCAN single point with density of states (11 atoms, 45 k-points, 360-point k-mesh for the density of states): 36 s on 16 vCPUs (Intel Xeon).", "r²SCAN+SOC single point with density of states (11 atoms, 45 k-points, 360-point k-mesh for the density of states): 2.5 min on 16 vCPUs (Intel Xeon).", "Together these used 2.9 vCPU-hours."]}}